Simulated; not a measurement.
{"formula": "Rh3S8", "space_group": "P2_1/c", "property": "electric field gradients and quadrupole couplings", "method": {"name": "r²SCAN", "program": "dft", "known_error": "In our tests on 74 crystals, 83 quadrupole couplings of various elements lay typically 10% from the measured ones, and within 25% four times in five, though small ones can be far off."}, "notes": ["The gradients are for atoms at rest. Vzz is the tensor's principal value of largest size. A coupling is the size of eQVzz/h, for the isotope's tabulated quadrupole moment Q (Stone, IAEA, INDC(NDS)-0833, 2021). A site's number counts its element's sites in the structure's order."], "caution": "Some of these results are doubtful; see the notes after them.", "values": {"sites": {"Rh1": {"Vzz_1e21_V_per_m2": -2.98, "asymmetry": 0.83}, "Rh2": {"Vzz_1e21_V_per_m2": -2.93, "asymmetry": 0.42}, "S1": {"Vzz_1e21_V_per_m2": 18.1, "asymmetry": 0.73, "Vzz_axis": "towards a neighbouring S", "isotope": "33S", "quadrupole_coupling_size_MHz": 30.4, "highest_NQR_line_MHz": 16.5}, "S2": {"Vzz_1e21_V_per_m2": 19.3, "asymmetry": 0.87, "Vzz_axis": "towards a neighbouring S", "isotope": "33S", "quadrupole_coupling_size_MHz": 32.4, "highest_NQR_line_MHz": 18.1}, "S3": {"Vzz_1e21_V_per_m2": 13.8, "asymmetry": 0.2, "Vzz_axis": "towards a neighbouring S", "isotope": "33S", "quadrupole_coupling_size_MHz": 23.2, "highest_NQR_line_MHz": 11.7}, "S4": {"Vzz_1e21_V_per_m2": 17.8, "asymmetry": 0.73, "Vzz_axis": "towards a neighbouring S", "isotope": "33S", "quadrupole_coupling_size_MHz": 29.9, "highest_NQR_line_MHz": 16.2}}}, "structure": {"cell": {"a": 5.681, "b": 5.684, "c": 12.677, "beta": 115.95}, "sites": [["Rh", "2a", 0, 0, 0], ["Rh", "4e", 0.2439, 0.0121, 0.7491], ["S", "4e", 0.1569, 0.1085, 0.5521], ["S", "4e", 0.1935, 0.1001, 0.303], ["S", "4e", 0.302, 0.6106, 0.6958], ["S", "4e", 0.3397, 0.6, 0.4453]], "relaxed_in": "r²SCAN", "starting_structure": "a guess, made by putting other elements into another crystal's structure, and relaxing or resizing it with learned potentials"}, "ground_state": {"method": "r²SCAN", "program": "dft", "energy_above_hull_meV_per_atom": 0, "magnetic_order": "none"}, "notes_on_the_results": {"notes": ["By Löwdin's projections, S1's p orbital along the axis of Vzz holds 1.10 electrons, and the two across it 1.58 each on average; S2's p orbital along the axis of Vzz holds 1.07 electrons, and the two across it 1.57 each on average; S4's p orbital along the axis of Vzz holds 1.09 electrons, and the two across it 1.58 each on average. These counts move charge from anions to cations, so they compare only between sites with like neighbours, and to about 0.03 electron. In our tests such counts followed large changes of a gradient, but not always those of about 10%.", "At Rh1 and Rh2, a coarser mesh of k-points may change the gradient by up to a quarter, or by 0.04 × 10²¹ V/m² where it is small.", "Where the asymmetry is near 1, Vzz's sign and axis say little.", "The remaining notes are on the crystal's structure and ground state.", "The ground state's Fermi level lies about 0.3 eV above a gap of about 0.5 eV, with 2 electrons between them for every 22 atoms."]}, "run_times": {"this_property": ["r²SCAN single point with electric field gradients, 2 runs (22 atoms): 18 s (504 k-points) and 22 s (252 k-points) on 16 vCPUs.", "r²SCAN single point (22 atoms, 252 k-points): 19 s on 16 vCPUs (AMD EPYC).", "Together these used 16 vCPU-minutes."]}}